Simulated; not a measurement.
{"formula": "YPt3Sb", "space_group": "I4mm", "property": "band gap", "method": {"name": "HSE06, without phonons or spin–orbit coupling, but for the values that name the coupling", "program": "dft", "known_error": "In our tests HSE06 closed several narrow gaps, of up to 0.3 eV, and an optical one of 0.75 eV. A zero can also be false where the real crystal has a lower symmetry."}, "caution": "The crystal's structure or ground state is in some doubt; see the notes after the results.", "values": {"band_gap_eV": 0.0, "band_gap_with_spin_orbit_eV": 0.0}, "structure": {"cell": {"a": 4.08, "c": 12.119}, "sites": [["Y", "2a", 0, 0, 0], ["Pt", "2a", 0, 0, 0.4538], ["Pt", "4b", 0, 0.5, 0.2998], ["Sb", "2a", 0, 0, 0.6618]], "relaxed_in": "r²SCAN", "starting_structure": "a guess, made by putting other elements into a known structure and scaling its cell"}, "ground_state": {"method": "r²SCAN", "program": "dft", "energy_above_hull_meV_per_atom": 131, "band_gap_eV": 0.0, "band_gap_with_spin_orbit_eV": 0.0, "magnetic_order": "none"}, "notes_on_the_results": {"notes": ["When HSE06 is made self-consistent with spin–orbit coupling, there is still no gap.", "The remaining notes are on the crystal's structure and ground state.", "The crystal's relaxation moved far from the starting structure."]}, "run_times": {"this_property": ["HSE06 single point with band energies (5 atoms, 147 k-points, bands at 6 k-points): 16 s on 16 vCPUs (AMD EPYC).", "r²SCAN+SOC single point with band energies (5 atoms, 256 k-points, with a search for the band edges over many further k-points): 10 s on 16 vCPUs (AMD EPYC).", "HSE06+SOC single point with band energies (5 atoms, 147 k-points, bands at 3 k-points): 2.2 min on 16 vCPUs (AMD EPYC).", "Together these used 42 vCPU-minutes."]}}